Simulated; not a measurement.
{"film": "amorphous GeSe", "gas": "H₂", "method": "Plane-wave PAW DFT in VASP 6.6.1, at Γ, in fixed periodic cells with one neutral molecule or atom of the gas. The learned potential PET-MAD-S 1.6, with D3, proposed the sites and paths, and chose the optimiser's steps. Any structure here was then relaxed on r²SCAN+rVV10's own forces, with a cutoff of 400 eV and VASP's standard PAW datasets for most non-metals. Those settings also gave the vibrations, and leave multiple bonds such as N₂'s about 1% too long. Energies are single points at those structures, with more accurate datasets and a cutoff of 600 eV, in r²SCAN+rVV10, rev-vdW-DF2, PBE0-D3(BJ) and r²SCAN. The last lacks long-range dispersion, and any of them may prefer another site or path than the first's. Spin is assumed to be absent. Energies have no zero-point or thermal term, unless they say so.", "cells": "The film is modelled by 6 periodic cells, with no surface, which were chosen from 10 for a low energy and a wide gap. First a learned NEP potential quenched them from the melt at a median of about 0.5 K/ps under 0.3 GPa, and the learned PET-MAD-S 1.6 annealed those. r²SCAN, in an earlier build of our DFT code, then aged each by keeping whichever of over 100 local disturbances lowered it, and r²SCAN+rVV10 relaxed it to zero stress. This case tried 5 of them, with their atoms relaxed again in VASP.", "check_against_measurements": "This case has no verdict of its own. r²SCAN+rVV10's medians, with zero-point energy, were compared with measurements by marks that were set beforehand. Plain, melt-quenched amorphous SiO₂ passes, against silica glass. For He, Ne, H₂, O₂, Ar and N₂ the barriers to diffusion are off by 0.11 eV (14%) on average, and the permeabilities, at 200 to 1,000 °C, by a factor of 5. With Kr too, the permeabilities' activation energies are off by 0.16 eV (19%). Ar's barriers are too high, and O₂'s and N₂'s too low. SiO₂ of ordinary density that was built by bond switching is too open: its permeabilities are about 30 times too high, and their activation energies just miss their mark of 25%. A looser set of four barriers to diffusion, whose real films may differ from these cells, is off by 44%, and misses its mark of 35%. He's in amorphous ZrSiO₄ is within 1%, and water's is too low by under 10% in SiO₂ and by about a quarter in porous SiCOH, but H₂'s in hydrogenated carbon is six times too high. Against membranes that probably have pores or defects, with no mark, the activation energies of He and H₂ in SiC:H are six to eight times too high, and in the most methylated SiCOH, He's is about 20% too high and CO₂'s a third of the measured one. So a deposited film may pass a gas far more easily than these cells do.", "known_errors": "These are of the barrier to permeation in r²SCAN+rVV10, with percentages of the values' mean size. A case's cells scatter by 0.42 eV (37%) on average, as a standard deviation, so a median of five is itself rough. In cells of 22 films, nearly all of light elements, eight k-points or single points in a second code (our DFT code) each moved it by under 0.01 eV (under 1%) on average. Relaxing at the final settings moved it by 0.02 eV (1%), mostly through one cell that fell by a fifth. In the learned potential, eight copies of the cell with one molecule lowered it by 0.04 eV (3%) on average, and by up to 0.12 eV, in the 20 that converged. A harder search from another seed gave the same value, to 0.03 eV, in 24 of 28 cells, a lower one in two, a higher one in one, and no path in one. ", "film_alone": {"atoms_in_a_cell": {"Ge": 52, "Se": 52}, "density_g_per_cm3": 4.74, "median_gap_at_Γ_eV": {"r²SCAN+rVV10": 0.9, "rev-vdW-DF2": 0.73, "PBE0-D3(BJ)": 1.92, "r²SCAN": 0.91}}, "definitions": "A cell's path is the lowest that was found on which the gas can go on without end, in any one direction, through the periodic film. A window is a narrow place between two voids, and a top is a maximum of the energy along a path. The barrier to permeation is the highest top's energy minus the free gas's, and is negative where the whole path lies below that. The barrier to diffusion is that top's energy minus the cell's lowest site's, for a gas that has come to equilibrium among the sites. The gas has to stay whole, with no new covalent bond, though it may bind to a metal's ion, and H₂O, NH₃, HF and H₂ to any cation. Nothing here includes pinholes, cracks, grain boundaries, pores wider than a cell or transport after a reaction, any of which can carry far more in a real film. The potential searched the windows, dropping any hop in which the gas reacts, and it alone shows that a path joins up. DFT converged those of its tops that could be the highest, and their rivals, and then relaxed to both sides of the highest. A ring is a loop of the film's bonds at that top. The gas is followed in straight lines from the top to the minima on both sides, and may cross the smallest ring well before or after the top, which counts only if that ring is still whole. A larger ring is also named if one was found around the gas at the top. A top's lowest vibration is taken for the one along the path, and is left out. The gas's vibrations are harmonic, with the film held. One whose force constant is negative or under 0.05 eV/Å² is listed as soft, and is raised to that wherever it's used. The film's strain energy is that of its atoms as they stand, with the gas taken away, minus the relaxed film's. Two of the film's atoms count as bonded up to 0.33 Å beyond their covalent radii's sum, but not a metal to a metal, Si or Ge, nor two cations that only share an edge. A bond is listed as broken or made only if their distance also changes by more than 0.5 Å.", "cells_with_a_value": 5, "doubts": ["Some of these results are doubtful; see the notes after them."], "median_barrier_to_permeation_eV": {"r²SCAN+rVV10": 0.73, "rev-vdW-DF2": 0.74, "PBE0-D3(BJ)": 0.65, "r²SCAN": 0.83}, "methods_with_dispersion_agree_on_that": {"on_the_sign": true, "spread_eV": 0.09, "as_a_percent_of_r²SCAN+rVV10's": 12}, "median_barrier_to_diffusion_eV": {"r²SCAN+rVV10": 0.75, "rev-vdW-DF2": 0.77, "PBE0-D3(BJ)": 0.69, "r²SCAN": 0.74}, "r²SCAN+rVV10's_medians_with_the_gas's_zero-point_energy_eV": {"permeation": 0.83, "diffusion": 0.78}, "rough_permeability": {"about": "By transition-state theory at each cell's highest top alone: (kT/h) × (q_top/q_gas) × exp(−E/kT) × L²/(3V) ÷ RT. E is the barrier to permeation with no zero-point energy, L the path's repeat and V the cell's volume. q_top is the partition function of the gas's vibrations there, less the lowest, and q_gas the free ideal gas's in a unit volume, both from the bottoms of their wells. Every method takes r²SCAN+rVV10's vibrations. For a dilute gas, the flux through a film is this times the difference in pressure, divided by the thickness. It leaves out other paths and tops, tunnelling, the film's own motion and any change in the film on heating. It's therefore uncertain by a power of ten at best, and by many where the barrier is high, the film is cold or the cells differ.", "median_log10_of_mol_per_m_s_Pa": {"25 °C": {"r²SCAN+rVV10": -26.6, "rev-vdW-DF2": -27.0, "PBE0-D3(BJ)": -25.0, "r²SCAN": -28.1}, "200 °C": {"r²SCAN+rVV10": -21.5, "rev-vdW-DF2": -21.7, "PBE0-D3(BJ)": -20.4, "r²SCAN": -22.5}, "400 °C": {"r²SCAN+rVV10": -18.8, "rev-vdW-DF2": -19.0, "PBE0-D3(BJ)": -18.0, "r²SCAN": -19.5}}, "r²SCAN+rVV10's_in_each_cell": {"25 °C": [-19.0, -27.8, -25.7, -26.8, -26.6], "200 °C": [-16.8, -22.2, -21.1, -21.8, -21.5], "400 °C": [-15.6, -19.3, -18.7, -19.2, -18.8]}}, "by_cell": {"cell 1": {"search": "The potential tried 71 windows and relaxed 23 hops among 41 sites, in 15,051 force calls. The path repeats after 14.2 Å. DFT was run at 3 of its 5 tops, and at 0 of rival paths.", "highest_top": {"energy_above_the_free_gas_eV": {"r²SCAN+rVV10": 0.3, "rev-vdW-DF2": 0.31, "PBE0-D3(BJ)": 0.23, "r²SCAN": 0.39}, "r²SCAN+rVV10": {"it_is": "the highest of a few structures that were relaxed across the path, as no saddle converged near the proposed one", "zero-point_energy_above_the_free_gas's_eV": 0.08, "gas's_wavenumbers_per_cm": [230, 330, 370, 570, 4260], "gas's_bonds_Å": [0.749], "nearest_contacts_Å": "H···Se 2.49, H···Se 2.62, H···Se 2.88, H···Ge 3.11, H···Ge 3.15, H···Ge 3.15", "gas's_Bader_charge": -0.05, "from_its_centre_to_the_untouched_film's_nearest_atom_Å": 2.4, "film's_largest_move_Å": "Se 0.46", "film's_strain_energy_eV": 0.15, "film's_bonds_changed": "none", "gas's_atoms_from_its_centre_Å": "H -0.19 0.17 0.27; H 0.19 -0.17 -0.27", "film's_atoms_within_4_Å_of_that_centre": "Se -1.58 1.64 1.73; Se 0.42 -2.52 -1.40; Ge 2.86 0.96 0.87; Se 2.71 0.45 -1.52; Ge 1.57 0.22 2.88; Se -2.92 -1.64 -0.39; Se -0.34 2.98 -1.64; Ge 2.68 -1.88 -1.19; Ge 1.56 -2.22 2.36; Ge -1.36 3.63 0.44"}}, "barrier_to_diffusion_eV": {"r²SCAN+rVV10": 0.43, "rev-vdW-DF2": 0.45, "PBE0-D3(BJ)": 0.4, "r²SCAN": 0.43}, "the_step_across_that_top_in_r²SCAN+rVV10": {"gas's_move_Å": 3.5, "film's_largest_move_Å": 0.4, "smallest_ring_found_that_the_gas_passes_through": "Ge₁₁Se₈", "top_above_the_minima_on_its_two_sides,_at_the_relaxations'_settings_eV": [0.3, 0.03]}}, "cell 2": {"search": "The potential tried 79 windows and relaxed 94 hops among 62 sites, in 55,001 force calls. The path repeats after 13.9 Å. DFT was run at 5 of its 8 tops, and at 11 of rival paths.", "highest_top": {"energy_above_the_free_gas_eV": {"r²SCAN+rVV10": 0.83, "rev-vdW-DF2": 0.87, "PBE0-D3(BJ)": 0.66, "r²SCAN": 0.92}, "r²SCAN+rVV10": {"it_is": "a converged saddle", "zero-point_energy_above_the_free_gas's_eV": 0.08, "gas's_wavenumbers_per_cm": [120, 290, 350, 740, 4250], "gas's_bonds_Å": [0.748], "nearest_contacts_Å": "H···Ge 2.56, H···Se 2.56, H···Se 2.59, H···Ge 2.62, H···Ge 2.77, H···Ge 3.19", "gas's_Bader_charge": -0.05, "from_its_centre_to_the_untouched_film's_nearest_atom_Å": 1.89, "film's_largest_move_Å": "Ge 0.70", "film's_strain_energy_eV": 0.38, "film's_bonds_changed": "none", "gas's_atoms_from_its_centre_Å": "H -0.05 -0.33 0.16; H 0.05 0.33 -0.16", "film's_atoms_within_4_Å_of_that_centre": "Se -1.45 -0.83 -1.92; Ge 1.81 -0.20 2.01; Ge -0.57 -0.73 2.64; Se 2.26 1.62 0.28; Ge -1.15 2.65 0.76; Ge -2.84 -1.82 -0.27; Ge 1.72 -2.66 -1.43; Se -1.25 1.52 2.97; Se 1.00 1.39 -3.37; Se 3.33 -1.74 0.81; Ge -2.00 -2.74 1.93"}}, "barrier_to_diffusion_eV": {"r²SCAN+rVV10": 0.81, "rev-vdW-DF2": 0.83, "PBE0-D3(BJ)": 0.7, "r²SCAN": 0.8}, "the_step_across_that_top_in_r²SCAN+rVV10": {"gas's_move_Å": 3.0, "film's_largest_move_Å": 0.9, "smallest_ring_found_that_the_gas_passes_through": "Ge₉Se₄", "top_above_the_minima_on_its_two_sides,_at_the_relaxations'_settings_eV": [0.09, 0.4]}}, "cell 3": {"search": "The potential tried 77 windows and relaxed 60 hops among 49 sites, in 42,015 force calls. The path repeats after 14.1 Å. DFT was run at 3 of its 5 tops, and at 3 of rival paths.", "highest_top": {"energy_above_the_free_gas_eV": {"r²SCAN+rVV10": 0.66, "rev-vdW-DF2": 0.74, "PBE0-D3(BJ)": 0.55, "r²SCAN": 0.74}, "r²SCAN+rVV10": {"it_is": "a converged saddle", "zero-point_energy_above_the_free_gas's_eV": 0.11, "gas's_wavenumbers_per_cm": [290, 430, 480, 680, 4310], "gas's_bonds_Å": [0.746], "nearest_contacts_Å": "H···Se 2.54, H···Se 2.56, H···Se 2.56, H···Se 2.74, H···Ge 2.93, H···Se 3.54", "gas's_Bader_charge": -0.04, "from_its_centre_to_the_untouched_film's_nearest_atom_Å": 2.11, "film's_largest_move_Å": "Se 0.60", "film's_strain_energy_eV": 0.29, "film's_bonds_changed": "none", "gas's_atoms_from_its_centre_Å": "H -0.36 0.09 -0.03; H 0.36 -0.09 0.03", "film's_atoms_within_4_Å_of_that_centre": "Se -1.17 -1.14 -2.13; Se -0.57 2.42 1.01; Se 2.00 -1.97 -0.41; Se 1.02 -0.41 2.67; Ge -0.19 -2.85 -0.79; Se 0.77 2.63 -2.30; Se -1.43 -3.06 1.22; Se 2.56 2.66 0.75; Ge 1.15 2.07 2.93; Se -3.76 0.93 0.49"}}, "barrier_to_diffusion_eV": {"r²SCAN+rVV10": 0.76, "rev-vdW-DF2": 0.88, "PBE0-D3(BJ)": 0.69, "r²SCAN": 0.75}, "the_step_across_that_top_in_r²SCAN+rVV10": {"gas's_move_Å": 4.8, "film's_largest_move_Å": 0.3, "top_above_the_minima_on_its_two_sides,_at_the_relaxations'_settings_eV": [0.22, 0.5]}}, "cell 4": {"search": "The potential tried 92 windows and relaxed 89 hops among 76 sites, in 58,063 force calls. The path repeats after 13.6 Å. DFT was run at 3 of its 7 tops, and at 2 of rival paths.", "highest_top": {"energy_above_the_free_gas_eV": {"r²SCAN+rVV10": 0.73, "rev-vdW-DF2": 0.69, "PBE0-D3(BJ)": 0.65, "r²SCAN": 0.83}, "r²SCAN+rVV10": {"it_is": "a converged saddle", "zero-point_energy_above_the_free_gas's_eV": 0.1, "gas's_wavenumbers_per_cm": [330, 450, 490, 710, 4030], "gas's_bonds_Å": [0.758], "nearest_contacts_Å": "H···Se 2.27, H···Ge 2.38, H···Ge 2.56, H···Se 2.67, H···Ge 2.91, H···Ge 3.12", "gas's_Bader_charge": -0.07, "from_its_centre_to_the_untouched_film's_nearest_atom_Å": 1.87, "film's_largest_move_Å": "Se 0.80", "film's_strain_energy_eV": 0.33, "film's_bonds_changed": "none", "gas's_atoms_from_its_centre_Å": "H -0.25 0.22 0.17; H 0.25 -0.22 -0.17", "film's_atoms_within_4_Å_of_that_centre": "Se 1.66 -1.76 -1.07; Ge -1.06 0.48 2.40; Se -0.85 2.30 -1.39; Ge -0.76 2.58 1.02; Ge -0.92 -2.05 1.86; Se -2.23 -2.23 -0.26; Ge 1.24 -2.95 0.99; Ge -3.38 -0.21 0.77; Ge 3.44 -0.81 0.24; Ge 2.15 1.43 -2.85; Ge 1.64 3.27 1.32; Se 0.95 0.66 3.75; Ge 3.44 1.54 1.12"}}, "barrier_to_diffusion_eV": {"r²SCAN+rVV10": 0.59, "rev-vdW-DF2": 0.5, "PBE0-D3(BJ)": 0.68, "r²SCAN": 0.58}, "the_step_across_that_top_in_r²SCAN+rVV10": {"gas's_move_Å": 3.9, "film's_largest_move_Å": 0.6, "smallest_ring_found_that_the_gas_passes_through": "Ge₉Se₄", "top_above_the_minima_on_its_two_sides,_at_the_relaxations'_settings_eV": [0.47, 0.16]}}, "cell 5": {"search": "The potential tried 94 windows and relaxed 93 hops among 74 sites, in 58,717 force calls. The path repeats after 14.3 Å. DFT was run at 4 of its 5 tops, and at 10 of rival paths.", "highest_top": {"energy_above_the_free_gas_eV": {"r²SCAN+rVV10": 0.74, "rev-vdW-DF2": 0.76, "PBE0-D3(BJ)": 0.65, "r²SCAN": 0.83}, "r²SCAN+rVV10": {"it_is": "a converged saddle", "zero-point_energy_above_the_free_gas's_eV": 0.1, "gas's_wavenumbers_per_cm": [130, 340, 480, 750, 4290], "gas's_bonds_Å": [0.746], "nearest_contacts_Å": "H···Se 2.41, H···Ge 2.62, H···Se 2.63, H···Se 2.66, H···Ge 2.84, H···Ge 2.91", "gas's_Bader_charge": -0.03, "from_its_centre_to_the_untouched_film's_nearest_atom_Å": 2.08, "film's_largest_move_Å": "Se 0.61", "film's_strain_energy_eV": 0.29, "film's_bonds_changed": "none", "gas's_atoms_from_its_centre_Å": "H -0.37 -0.03 0.04; H 0.37 0.03 -0.04", "film's_atoms_within_4_Å_of_that_centre": "Se -1.33 -0.21 -2.17; Se 0.18 1.64 2.07; Ge -0.28 -2.29 -1.68; Se 2.02 -1.57 -1.30; Ge 2.46 -0.91 1.23; Ge 0.44 -0.81 2.74; Se -1.12 -3.54 0.11; Ge -3.04 -1.54 1.71"}}, "barrier_to_diffusion_eV": {"r²SCAN+rVV10": 0.75, "rev-vdW-DF2": 0.77, "PBE0-D3(BJ)": 0.71, "r²SCAN": 0.74}, "the_step_across_that_top_in_r²SCAN+rVV10": {"gas's_move_Å": 4.6, "film's_largest_move_Å": 0.5, "smallest_ring_found_that_the_gas_passes_through": "Ge₉Se₅", "larger_ring_found_around_the_gas_at_the_top": "Ge₁₁Se₅", "top_above_the_minima_on_its_two_sides,_at_the_relaxations'_settings_eV": [0.44, 0.75]}}}, "notes_on_the_results": {"doubts": ["The search in cell 2 stopped at its limit, so a lower path is more likely to have been missed there."]}, "run_times": ["r²SCAN+rVV10 relaxation and vibrations of the free gas, in VASP (2 atoms): 198 s on 16 vCPUs (AMD EPYC).", "single points in r²SCAN+rVV10, then rev-vdW-DF2, then r²SCAN, then PBE0-D3(BJ), in VASP, 16 runs (2 to 106 atoms): 162 to 10,142 s each on 16 vCPUs (AMD EPYC, Intel Xeon).", "r²SCAN+rVV10 relaxation of the film alone, in VASP, 11 runs (104 atoms): 705 to 4,516 s each on 16 vCPUs (AMD EPYC, Intel Xeon).", "the search for sites and paths with the learned potential PET-MAD-S 1.6, 5 runs (106 atoms): 1,466 to 7,584 s each on 16 vCPUs (AMD EPYC, Intel Xeon).", "r²SCAN+rVV10 relaxation of the gas at a site, in VASP, 20 runs (106 atoms): 589 to 1,734 s each on 16 vCPUs (AMD EPYC, Intel Xeon).", "r²SCAN+rVV10 search for the saddle at a top, in VASP, 44 runs (106 atoms): 929 to 4,714 s each on 16 vCPUs (AMD EPYC, Intel Xeon).", "r²SCAN+rVV10 relaxations from both sides of the highest top, in VASP, 5 runs (106 atoms): 4,069 to 7,934 s each on 16 vCPUs (AMD EPYC, Intel Xeon).", "single points in r²SCAN+rVV10, in VASP, 10 runs (104 atoms): 1,071 to 2,393 s each on 16 vCPUs (AMD EPYC).", "r²SCAN+rVV10 vibrations of the gas in the held film, in VASP, 10 runs (106 atoms): 1,766 to 3,917 s each on 16 vCPUs (AMD EPYC, Intel Xeon)."]}